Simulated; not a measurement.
{"material": "amorphous Zr₄₃Ba₂₉Ta₂₃Al₅ oxide", "family": "optical oxide films and glasses", "design": {"base": "Zr", "second": "Ba", "second_percent": 29, "third": "Al", "third_percent": 5, "fourth": "Ta", "fourth_percent": 23}, "nominal_atomic_percent": {"Al": 1.79, "Ba": 10.36, "O": 64.29, "Ta": 8.21, "Zr": 15.36}, "method": "One cell of this glass, which learned potentials quenched from the melt and DFT then relaxed. One cell's values scatter about the glass's. Springs kept the hot anions from pairing. So fast a quench leaves more disorder than a real glass has, and the composition may really crystallise or unmix. VASP then calculated the cells in r²SCAN+rVV10 at one k-point, without spin. A cell counts as relaxed if no force is over 0.15 eV/Å. A learned potential proposes how the ions follow a strain or a field, and directions in which it slides are pinned. That can leave one cell's modulus a fifth too high. The moduli are Voigt's averages, an upper bound. Neighbours are counted within 1.32 times the cation's usual distance to its three nearest anions, and their means are over the cations. The mean bond length averages each kind of bond's median. The formation energy is from the elements' crystals and molecules, whose runs had their own cutoff and k-meshes, with no correction. The electrons' responses are plain r²SCAN's. The spectrum is of independent electrons on a finer mesh, with the empty bands raised by HSE06's shift. Tauc's line is fitted where α is 30,000 to 200,000 per cm, and no gap is given where it ends well below the cells' lowest transitions. The index is at 633 nm, from ε∞ in a finite field, with that spectrum's dispersion.", "check_against_measurements": {"summary": "Against measurements on dense films and bulk glasses of oxides and oxynitrides, this method's mean error, and its root-mean-square error in a change, were: density 1% low and 5% (45 cases); Young's modulus 18% low and 21% (29 cases); index 1% high and 3% (34 cases); dielectric constant κ 3% low and 37% (76 cases); Tauc gap 13% low and 23% (31 cases, and 1 with no value). Over amorphous materials of all sorts, they were 1% high and 2% for 50 bond lengths, and 1% high and 13% for 53 coordination numbers. No formation energy or thermal conductivity was compared.", "properties": {"density": {"bar": "met", "least_change_taken_as_resolved": "12%"}, "Young's modulus": {"bar": "missed, with an error in a change of 21% (23% among films), against a bar of 11% and 64% for predicting no change", "least_change_taken_as_resolved": "26%"}, "refractive index": {"bar": "missed, with an error in a change of 4.1% among films, against a bar of 3.5% and 19% for predicting no change", "least_change_taken_as_resolved": "7%"}, "dielectric constant κ": {"bar": "missed, with an error in a change of 37% (45% among films), against a bar of 15% and 90% for predicting no change", "least_change_taken_as_resolved": "57%"}, "Tauc gap": {"bar": "missed, with an error in a change of 23%, against a bar of 9% and 39% for predicting no change", "least_change_taken_as_resolved": "26%"}, "mean bond length": {"bar": "missed, with an error in a change of 2.7% among films, against a bar of 2% and 22% for predicting no change", "least_change_taken_as_resolved": "4%"}, "mean coordination number": {"bar": "missed, with an error in a change of 13% (15% among films), against a bar of 10% and 69% for predicting no change", "least_change_taken_as_resolved": "17%"}}}, "known_limit": "In the comparison with measurements, five of nine films with much La or Zr had a calculated κ of 1.6 to 1.8 times the measured one, though two of LaLuO₃ had a third too little. So a rise in κ that comes from adding either may not be real.", "atoms_in_the_cell": {"Al": 2, "Ba": 10, "O": 63, "Ta": 8, "Zr": 15}, "density_g_per_cm3": 5.538, "youngs_modulus_gpa": 75.505, "mean_coordination": 6.143, "mean_bond_length_angstrom": 2.284, "formation_energy_ev_per_atom": -3.41, "bulk_modulus_gpa": 65.065, "shear_modulus_gpa": 28.894, "failures": [], "structure_from_the_learned_potential": {"cubic_cell_side_angstrom": 11.72, "positions_angstrom": {"Al": [[1.721, 11.467, 11.434], [3.756, 6.229, 8.816]], "Ba": [[7.907, 6.97, 0.035], [2.518, 9.497, 8.371], [10.22, 0.172, 1.918], [0.744, 5.278, 5.837], [10.119, 3.99, 2.172], [7.818, 5.822, 5.333], [6.544, 9.252, 7.367], [2.543, 1.073, 5.041], [6.863, 2.358, 11.084], [5.752, 9.891, 3.264]], "O": [[5.047, 8.458, 5.297], [10.037, 4.183, 5.107], [8.184, 11.049, 3.73], [8.466, 0.635, 10.066], [3.915, 2.469, 2.967], [3.159, 5.973, 4.319], [0.168, 7.564, 9.846], [0.889, 11.465, 7.335], [0.445, 2.627, 6.291], [2.946, 6.598, 10.301], [6.979, 9.934, 10.144], [4.162, 9.092, 10.379], [10.428, 1.117, 7.47], [9.308, 6.009, 9.725], [3.439, 8.469, 2.292], [11.118, 7.68, 0.742], [3.295, 10.961, 0.469], [2.011, 8.056, 5.978], [1.999, 7.194, 0.725], [11.279, 8.902, 7.431], [4.076, 11.398, 6.826], [3.547, 11.472, 2.979], [10.813, 2.215, 0.438], [10.448, 10.476, 5.576], [3.346, 5.09, 1.932], [3.482, 3.573, 5.308], [2.022, 4.3, 11.147], [0.297, 5.923, 2.886], [8.622, 7.434, 7.368], [4.547, 0.272, 9.78], [10.645, 1.773, 3.921], [5.663, 9.0, 0.796], [2.956, 2.101, 7.788], [1.275, 10.644, 4.216], [11.082, 5.899, 7.719], [4.573, 4.728, 9.354], [7.779, 8.563, 4.873], [11.615, 3.036, 9.344], [9.219, 6.44, 2.504], [5.715, 0.345, 0.838], [10.84, 10.764, 9.489], [1.296, 0.941, 10.072], [11.308, 4.777, 11.47], [6.556, 0.237, 7.845], [2.83, 5.495, 7.483], [4.395, 7.614, 7.957], [0.971, 8.393, 3.183], [8.52, 4.203, 11.708], [1.365, 9.955, 10.527], [5.869, 4.63, 3.566], [9.566, 10.305, 0.018], [9.52, 8.61, 9.881], [10.661, 7.857, 4.657], [8.503, 2.047, 6.076], [8.839, 10.737, 7.93], [5.283, 5.459, 6.314], [4.51, 2.859, 0.216], [0.673, 10.653, 1.076], [5.609, 2.605, 7.716], [1.952, 1.403, 0.725], [9.915, 9.258, 2.674], [8.489, 3.041, 8.965], [5.194, 6.25, 0.107]], "Ta": [[10.754, 7.441, 2.644], [10.796, 10.781, 7.591], [10.113, 7.271, 8.42], [9.135, 9.65, 4.381], [10.32, 2.427, 5.583], [8.774, 10.519, 10.03], [4.133, 4.267, 3.563], [4.758, 0.892, 8.035]], "Zr": [[4.026, 7.872, 0.192], [3.903, 1.167, 1.389], [3.978, 4.652, 11.361], [0.732, 2.651, 11.237], [2.138, 10.118, 2.419], [3.972, 7.08, 5.991], [9.741, 4.142, 10.165], [0.954, 6.21, 11.06], [4.226, 3.971, 7.162], [2.211, 6.752, 2.694], [0.512, 9.069, 5.205], [11.336, 9.237, 11.059], [8.297, 1.335, 7.933], [5.289, 10.554, 11.209], [0.892, 1.703, 8.159]]}}, "structure_relaxed_by_dft": {"cubic_cell_side_angstrom": 11.634, "positions_angstrom": {"Al": [[1.773, 11.448, 11.432], [3.649, 6.226, 8.804]], "Ba": [[7.576, 7.147, 0.196], [2.391, 9.44, 8.289], [10.129, 0.087, 2.159], [0.367, 5.598, 6.404], [9.816, 3.855, 2.179], [7.853, 5.563, 5.374], [6.4, 9.155, 7.272], [2.354, 1.148, 4.951], [6.535, 2.547, 10.636], [5.62, 9.81, 3.292]], "O": [[4.891, 8.442, 5.264], [10.194, 4.36, 5.06], [8.023, 10.738, 3.664], [8.134, 0.733, 9.443], [4.148, 2.345, 3.06], [3.318, 5.77, 4.317], [0.085, 7.796, 9.679], [0.737, 0.166, 7.316], [0.301, 2.872, 6.616], [2.653, 6.839, 10.056], [6.974, 9.874, 10.026], [4.165, 9.119, 10.214], [9.859, 1.008, 6.968], [8.717, 5.964, 9.801], [3.345, 8.351, 2.164], [11.289, 7.591, 0.592], [3.323, 10.867, 0.501], [1.96, 7.755, 5.695], [2.237, 6.48, 0.715], [0.058, 9.207, 7.069], [3.745, 11.278, 6.775], [3.518, 11.372, 3.022], [10.821, 2.029, 0.761], [10.271, 10.306, 5.334], [3.453, 4.802, 2.073], [3.857, 3.362, 5.423], [1.919, 4.27, 10.778], [0.359, 5.803, 2.861], [9.563, 6.992, 7.168], [4.731, 0.219, 9.547], [10.806, 1.801, 4.041], [5.61, 8.944, 0.775], [3.121, 2.161, 7.812], [1.201, 10.579, 4.14], [11.169, 5.492, 9.062], [4.482, 4.76, 9.395], [7.688, 8.251, 4.942], [11.328, 2.754, 9.515], [9.195, 6.337, 2.253], [5.721, 0.445, 0.729], [10.747, 10.717, 9.252], [1.475, 1.011, 10.116], [11.193, 4.631, 11.597], [6.418, 0.207, 7.155], [2.841, 5.415, 7.416], [4.32, 7.57, 7.896], [0.972, 8.295, 2.992], [8.473, 3.815, 11.545], [1.405, 9.966, 10.489], [6.124, 4.551, 3.56], [9.554, 10.625, 11.489], [9.319, 8.567, 9.998], [10.557, 7.721, 4.474], [8.316, 2.638, 5.765], [8.819, 10.198, 7.787], [5.389, 5.456, 6.389], [4.363, 2.906, 0.267], [0.631, 10.599, 1.075], [5.812, 2.551, 7.829], [1.973, 1.393, 0.885], [9.731, 9.019, 2.469], [8.481, 3.27, 8.612], [5.027, 6.315, 0.039]], "Ta": [[10.763, 7.282, 2.475], [10.639, 10.798, 7.318], [9.972, 7.07, 8.934], [9.011, 9.314, 4.26], [10.282, 2.572, 5.6], [8.707, 10.62, 9.766], [4.38, 4.121, 3.691], [4.711, 0.816, 7.814]], "Zr": [[3.848, 7.898, 0.097], [3.954, 1.182, 1.43], [3.712, 4.712, 11.541], [0.671, 2.632, 11.367], [2.12, 10.048, 2.382], [3.919, 6.971, 5.961], [9.675, 4.081, 10.033], [0.765, 6.12, 10.849], [4.384, 3.989, 7.295], [2.268, 6.555, 2.73], [0.492, 8.95, 5.049], [11.24, 9.386, 11.009], [7.88, 1.712, 7.498], [5.34, 10.485, 11.113], [1.087, 1.853, 8.291]]}}, "run_times": ["melt and quench on the learned potential PET-MAD-S 1.6 (with VASP's single points, to correct its pressure), 6 runs (98 to 104 atoms): 6,346 to 8,851 s each on 4 vCPUs (AMD EPYC).", "r²SCAN+rVV10 relaxation in VASP, 6 runs (98 to 104 atoms): 733 to 3,769 s each on 16 vCPUs (AMD EPYC).", "r²SCAN response to a field in VASP, 4 runs (98 to 104 atoms): 2,300 to 2,770 s each on 16 vCPUs (AMD EPYC).", "r²SCAN+rVV10 force constants in VASP, 4 runs (98 to 104 atoms): 566 to 979 s each on 16 vCPUs (AMD EPYC, Intel Xeon).", "r²SCAN+rVV10 elastic constants in VASP, 6 runs (98 to 104 atoms): 1,048 to 1,645 s each on 16 vCPUs (AMD EPYC).", "HSE06 levels in VASP, 4 runs (98 to 104 atoms): 314 to 576 s each on 16 vCPUs (AMD EPYC, Intel Xeon).", "r²SCAN optical spectrum in VASP, 4 runs (98 to 104 atoms): 853 to 1,584 s each on 16 vCPUs (AMD EPYC)."]}